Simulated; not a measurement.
{"formula": "Mg6Au10Zn", "space_group": "P-31m", "property": "Mössbauer parameters", "of": {"nucleus": "197Au"}, "method": {"name": "r²SCAN", "program": "dft", "known_error": "Those of linear gold(I) were 11 to 38% too small, and those of square-planar gold(III) up to 1.9 mm/s off, most of all where the measured one is near zero."}, "notes": ["Spin–orbit coupling is left out, which can move the gradients at and beside Au. In our tests it moved some heavy elements' by next to nothing, and Bi's in Bi₂Se₃ by over half.", "Where the asymmetry is near 1, the signs and Vzz's axis say little.", "The line was fitted to shifts from −1.47 to +2.45 mm/s, so one outside that range may be further off."], "caution": "Some of these results are doubtful; see the notes after them.", "values": {"sites": {"Au1": {"isomer_shift_mm_per_s": null, "quadrupole_splitting_mm_per_s": -2.98, "Vzz_1e21_V_per_m2": -28.1, "asymmetry": 0, "Vzz_axis": "along c (towards a neighbouring Au)"}, "Au2": {"isomer_shift_mm_per_s": null, "quadrupole_splitting_mm_per_s": -2.11, "Vzz_1e21_V_per_m2": -19.9, "asymmetry": 0, "Vzz_axis": "along c (towards a neighbouring Au)"}, "Au3": {"isomer_shift_mm_per_s": null, "quadrupole_splitting_mm_per_s": 0.48, "Vzz_1e21_V_per_m2": 4.08, "asymmetry": 0.85, "Vzz_axis": "at 81° to its shortest bond (to Mg)"}}}, "structure": {"cell": {"a": 7.967, "c": 5.473}, "sites": [["Mg", "6k", 0.3734, 0, 0.2141], ["Au", "2c", "1/3", "2/3", 0], ["Au", "2d", "1/3", "2/3", 0.5], ["Au", "6k", 0.2747, 0, 0.6995], ["Zn", "1a", 0, 0, 0]], "relaxed_in": "r²SCAN", "starting_structure": "a calculated one from the Alexandria database"}, "ground_state": {"method": "r²SCAN", "program": "dft", "energy_above_hull_meV_per_atom": 75, "magnetic_order": "none"}, "notes_on_the_results": {"notes": ["The parameters are for atoms at rest. Velocities are for the γ ray of 77.3 keV. The splitting has the sign of eQVzz, for the ground level's tabulated quadrupole moment Q of +547 mb (Stone, IAEA, INDC(NDS)-0833, 2021). A site's number counts its element's sites in the structure's order.", "At Au1 the isomer shift comes out as +3.93 mm/s.", "At Au2 the isomer shift comes out as +1.56 mm/s.", "At Au3 the isomer shift comes out as +3.74 mm/s.", "At Au3, a coarser mesh of k-points changes the quadrupole splitting by 0.11 mm/s.", "By Löwdin's projections in the DFT code, Au1's d orbitals hold 9.81 electrons, and dxy + dx²−y² − (dxz + dyz)/2 − dz² is +0.04, with z along the axis of Vzz; Au2's d orbitals hold 9.80 electrons, and dxy + dx²−y² − (dxz + dyz)/2 − dz² is +0.04, with z along the axis of Vzz; Au3's d orbitals hold 9.83 electrons, and dxy + dx²−y² − (dxz + dyz)/2 − dz² is −0.01, with z along the axis of Vzz. These counts move charge from anions to cations, so they compare only between sites with like neighbours, and to about 0.03 electron. A positive imbalance makes Vzz more positive, but uneven p orbitals, which aren't counted, often outweigh it.", "The isomer shift is against a source in Pt, from the density at the nucleus by a straight line that is fitted to the measured shifts of 12 sites. It misses those by nearly a fifth of their range, so the shift isn't given as a value."]}, "run_times": {"this_property": ["r²SCAN single point with electric field gradients (17 atoms, 768 k-points): 2.9 min on 4 vCPUs (Intel Xeon).", "r²SCAN single point with electric field gradients on a coarser k-mesh as a check (17 atoms, 324 k-points): 1.9 min on 4 vCPUs (Intel Xeon).", "r²SCAN single point (17 atoms, 324 k-points): 34 s on 16 vCPUs (Intel Xeon).", "Together these used 28 vCPU-minutes."]}}